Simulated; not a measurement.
{"formula": "AuGa2", "space_group": "Fm-3m", "property": "the elastic constants, and the bulk, shear and Young's moduli", "method": {"name": "small strains, starting from the crystal as relaxed in OFR2", "program": "VASP 6.6.1", "run_in": "OFR2", "as_run": ["VASP strained the relaxed crystal, in OFR2."], "in_general": "The cell is strained slightly along each independent direction, its atoms are relaxed, and the elastic constants are read from the stresses, in the ground state's own method and magnetic order. The moduli are Hill's means for a dense polycrystal at 0 K. They say how a perfect crystal gives at first, and nothing of when it yields or breaks. Our DFT code, VASP or ABINIT gives the forces and stresses, and our own scripts fit the constants to them. Outside our DFT code they also relax the atoms, and they correct VASP's stress for its cutoff."}, "notes": ["VASP strained the relaxed crystal, in OFR2."], "values": {"bulk_modulus_in_GPa": 100, "shear_modulus_in_GPa": 18, "Young's_modulus_in_GPa": 50}, "structure": {"cell": {"a": 6.072}, "sites": [["Au", "4a", 0, 0, 0], ["Ga", "8c", 0.25, 0.25, 0.25]], "relaxed_in": "OFR2", "starting_structure": "a measured one from the Crystallography Open Database"}, "notes_on_the_results": {"notes": ["Elastic constants in GPa (atoms relaxed under strains of about 2%): C₁₁ = 115, C₁₂ = 92.4, C₄₄ = 23.5.", "A polycrystal, by Hill's mean: bulk modulus 100 GPa, shear modulus 17.6 GPa, Young's modulus 49.9 GPa, Poisson's ratio 0.42."]}, "run_times": {"this_calculation": ["The learned potential PET-OMat, finite-difference Hessian to precondition DFT's relaxation, 2 runs (3 atoms): 9 s each on 4 vCPUs (AMD EPYC).", "VASP, OFR2 relaxation in a fixed cell for the elastic constants, 2 runs (3 atoms, 17×17×17 k-mesh, 3 steps): 4.3 to 6.4 min each on 32 vCPUs (AMD EPYC).", "Together these used 5.7 vCPU-hours."]}}